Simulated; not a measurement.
{"formula": "C10H12IN5O3", "space_group": "P2_1", "property": "orbital make-up of the electronic states", "method": {"name": "r²SCAN+rVV10, with Löwdin's projections of the states", "program": "our DFT code", "known_error": "In our tests on 61 crystals, our DFT code and VASP agreed within 0.05 eV on a centre and 1 point on a share nine times in ten, but another choice of orbitals often changes a share by 10 to 60% of itself, and typically moves a centre by 0.1 eV, or by 0.3 for an early metal's d and 0.7 for a metal's p."}, "notes": ["Our DFT code projects the states on free atoms' orbitals, made orthogonal by Löwdin's method, and our own script averages over energy, so counts and shares are approximate.", "A shell's centre is the mean energy of the middle 80% of its filled states, over all its element's atoms, and its marks are the means around their 10% and 90% points. Its count includes its share of the bonds, so a formally empty shell has one too.", "Energies are from the valence-band top, and states are counted down to −12 eV. A shell may have gaps between its marks, so its centre is a mean and needn't be a level. Weight in a distant band can pull a mark far out, and the centre too.", "The shares of the highest filled and the lowest empty state are means over any states that are degenerate with them. Those within 0.3 eV can differ, since a flatter band nearby can outweigh that state.", "The rest of the states lies in shells that aren't named, such as most elements' outer s, or in no orbital, as between the atoms.", "These states are calculated without spin–orbit coupling, which would split I 5p.", "The remaining notes are on the crystal's structure and ground state.", "In a crystal of molecules, the gap in r²SCAN+rVV10 was typically 35 to 45% narrower than by G₀W₀ in our tests."], "caution": "Some of these results are doubtful; see the notes after them.", "values": {"filled_shells": {"C 2p": {"electrons_per_atom": 2.5, "centre_eV": -5.52, "lower_mark_eV": -9.5, "upper_mark_eV": -1.6}, "H 1s": {"electrons_per_atom": 0.6, "centre_eV": -5.93, "lower_mark_eV": -10.1, "upper_mark_eV": -2.1}, "O 2p": {"electrons_per_atom": 4.7, "centre_eV": -3.81, "lower_mark_eV": -8.6, "upper_mark_eV": -0.8}, "N 2p": {"electrons_per_atom": 3.5, "centre_eV": -4.57, "lower_mark_eV": -9.8, "upper_mark_eV": -0.8}, "I 5p": {"electrons_per_atom": 4.8, "centre_eV": -1.81, "lower_mark_eV": -4.9, "upper_mark_eV": -0.4}}, "shares_within_0.3_eV_of_the_valence_band_top_percent": {"N 2p": 52, "I 5p": 25, "C 2p": 16, "O 2p": 6, "the rest": 1}, "shares_within_0.3_eV_of_the_conduction_band_bottom_percent": {"C 2p": 52, "N 2p": 40, "I 5p": 1, "H 1s": 1, "the rest": 5}, "shares_of_the_highest_filled_state_percent": {"N 2p": 49, "I 5p": 32, "C 2p": 13, "O 2p": 4, "H 1s": 1, "the rest": 1}, "shares_of_the_lowest_empty_state_percent": {"C 2p": 52, "N 2p": 41, "H 1s": 1, "the rest": 6}}, "structure": {"cell": {"a": 9.127, "b": 7.032, "c": 9.678, "beta": 110.14}, "sites": [["C", "2a", 0.0213, 0, 0.1892], ["C", "2a", 0.0274, 0.5664, 0.3086], ["C", "2a", 0.1157, 0.0613, 0.3447], ["C", "2a", 0.1392, 0.7246, 0.307], ["C", "2a", 0.1595, 0.873, 0.4296], ["C", "2a", 0.2651, 0.4453, 0.9538], ["C", "2a", 0.3413, 0.4376, 0.7592], ["C", "2a", 0.3985, 0.4237, 0.9146], ["C", "2a", 0.4052, 0.4187, 0.1906], ["C", "2a", 0.456, 0.9097, 0.9694], ["H", "2a", 0.0254, 0.096, 0.1022], ["H", "2a", 0.0542, 0.1595, 0.3921], ["H", "2a", 0.0855, 0.1248, 0.6955], ["H", "2a", 0.0784, 0.4919, 0.4143], ["H", "2a", 0.0794, 0.8417, 0.4886], ["H", "2a", 0.0883, 0.4404, 0.1532], ["H", "2a", 0.2224, 0.129, 0.3425], ["H", "2a", 0.2527, 0.663, 0.3188], ["H", "2a", 0.2148, 0.9006, 0.9078], ["H", "2a", 0.3228, 0.8878, 0.6319], ["H", "2a", 0.3161, 0.8973, 0.0942], ["H", "2a", 0.4121, 0.4109, 0.3047], ["O", "2a", -0.001, 0.4394, 0.1884], ["O", "2a", 0.0887, 0.8256, 0.1687], ["O", "2a", 0.315, 0.8714, 0.529], ["N", "2a", 0.1432, 0.4751, 0.8279], ["N", "2a", 0.1899, 0.4679, 0.7078], ["N", "2a", 0.2627, 0.4387, 0.0918], ["N", "2a", 0.32, 0.901, 0.9912], ["N", "2a", 0.4576, 0.9076, 0.8302], ["I", "2a", 0.4686, 0.4101, 0.6201]], "relaxed_in": "r²SCAN+rVV10", "starting_structure": "a measured one from the Crystallography Open Database"}, "ground_state": {"method": "r²SCAN+rVV10", "program": "our DFT code", "energy_above_hull_meV_per_atom": 267, "magnetic_order": "none"}, "notes_on_the_results": {"notes": ["What a shell has below the lowest energy that is counted, as in the 2s bands of N, O and F, is left out, so its count can be short. That limit may run through a band here, so the marks and centres of H 1s may depend on it.", "The remaining notes are on the crystal's structure and ground state.", "Its volume ends 6% smaller than in the measured structure from which it began. The calculation leaves out thermal and zero-point expansion."]}, "run_times": {"this_property": ["Our DFT code, r²SCAN+rVV10 single point with density of states (62 atoms, 36 k-points, 336-point k-mesh for the density of states): 2.6 min on 16 vCPUs (AMD EPYC)."]}}